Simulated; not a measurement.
{"series": "The size of Cd on a site of Ta in metals", "what_changes": "the host", "about": "These values are gathered from the members' own records, and the series may have further members that aren't given here. A pair of members is compared in the methods that have both. The methods disagree on it if two put it in opposite orders, each by more than any stated margin, and it's otherwise too close to tell if one is within that margin. Signs are counted likewise. A percentage is null where the mean size is within the margin. Agreement between methods doesn't show that they're right.", "quantities": [{"quantity": "the relaxation volume, in Å³", "methods_and_checks": ["Plane-wave PAW DFT, from supercells' stresses, with each method on its own lattice. On about 4×4×4 k-points the main method (PBEsol, or RPBE in Fe, Co and Ni) missed 63 measured volumes of solutes and vacancies in elemental metals by just over 25% of their mean size on average, with every clear sign right, which narrowly fails a mark that was set beforehand. It was worst in iron and for both vacancies that were checked, whose contractions came out about twice the measured ones. No compound was checked. The series' departures from straight lines depend on the k-mesh, and are unsure."], "members": [{"member": "WC-type TaN", "PBEsol": 3.5, "r²SCAN": 3.8, "RPBE": 4.4}, {"member": "rock-salt TaC", "PBEsol": 4.2, "r²SCAN": 4.5, "RPBE": 4.8}], "agreement": {"margin": 0.7, "all methods": {"on_each_member's_sign": {"agree": 2, "disagree": 0}, "on_each_pair's_order": {"agree": 0, "disagree": 0, "too_close_to_tell": 1}}, "r²SCAN against PBEsol": {"on_each_member's_sign": {"agree": 2, "disagree": 0}, "on_each_pair's_order": {"agree": 0, "disagree": 0, "too_close_to_tell": 1}, "mean_difference": 0.3, "mean_absolute_difference_as_percent_of_the_mean_size": 7.8, "mean_absolute_difference_in_changes_between_members_as_percent_of_their_mean_size": 0.0}, "RPBE against PBEsol": {"on_each_member's_sign": {"agree": 2, "disagree": 0}, "on_each_pair's_order": {"agree": 0, "disagree": 0, "too_close_to_tell": 1}, "mean_difference": 0.75, "mean_absolute_difference_as_percent_of_the_mean_size": 19.5, "mean_absolute_difference_in_changes_between_members_as_percent_of_their_mean_size": 42.9}}}]}